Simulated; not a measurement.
{"formula": "LuPtGa", "space_group": "Pnma", "property": "optical response and colour of a metal", "method": {"name": "r²SCAN", "program": "dft", "known_error": "In our tests on 21 metals, its reflectance near 633 nm missed the measured one by 4 percentage points in the median, but by 19 to 28 in copper, TiN and AuAl₂, and in an earlier test by 38 in VN."}, "notes": ["The spectrum is that of independent particles, without local fields or spin–orbit coupling. The free electrons' damping isn't calculated, but taken as 0.1 eV. The transitions between bands are smeared by 0.1 eV, and their lifetimes, which would smooth peaks and dips, are left out.", "A reflectance is a flat surface's at normal incidence, and the colour is that of its mirror reflection in daylight. They and ε are means over polarisations. The film is free-standing and has that mean ε, and the sunlight is AM1.5G. The sphere is far smaller than the wavelength, and a value for a range is a mean over photon energy. The dip is the lowest clear local minimum from 390 to 750 nm, and its place is only rough.", "The lowest plasmon is taken as the first energy at which ε₁ rises through zero with an ε₂ under 2, or under 5 if that zero is sharp. The strongest peak of energy loss can lie far higher. Over 8 eV ε₁ often grazes zero, so the plasmon can be many eV wide, and another zero could have counted. Its energy hasn't been tested against measurement."], "caution": "The crystal's structure or ground state is in some doubt; see the notes after the results.", "structure": {"cell": {"a": 6.717, "b": 4.372, "c": 7.577}, "sites": [["Lu", "4c", 0.0124, 0.25, 0.2006], ["Pt", "4c", 0.2745, 0.25, 0.9032], ["Ga", "4c", 0.176, 0.25, 0.5761]], "relaxed_in": "r²SCAN", "starting_structure": "a calculated one from the Materials Project"}, "values": {"unscreened_plasma_energy_of_free_electrons_eV": 4.55, "least_unscreened_plasma_energy_over_polarisations_eV": 3.69, "polarisation_of_plasmon_and_onset": "along a", "lowest_plasmon_eV": 14.83, "interband_onset_eV": null, "reflectance_percent": {"450 nm": 40, "550 nm": 45, "633 nm": 49, "650 nm": 50}, "permittivity_at_633_nm": {"ε1": -1.5, "ε2": 11}, "dip_in_reflectance": {"wavelength_nm": 440, "reflectance_percent": 39}, "interband_ε2": {"0.5 eV": 80, "0.75 eV": 51, "1 eV": 34, "1.25 eV": 21, "1.5 eV": 16, "2 eV": 11, "3 eV": 12, "5 eV": 7.0}, "plasmonic_quality_−ε1/ε2_at_633_nm": 0.13, "colour_CIELAB": {"L*": 73, "a*": 1, "b*": 5, "C*": 6}, "sunlight_absorbed_by_an_opaque_piece_percent": 41, "daylight_through_a_10_nm_film_percent": 37, "width_of_hyperbolic_range_eV": 0.0, "absorption_of_a_small_sphere_in_water_um2_per_um3": {"400 to 700 nm": 21, "700 to 1350 nm": 6.3}, "mean_interband_ε2_from_800_to_2500_nm": 37}, "ground_state": {"method": "r²SCAN", "program": "dft", "energy_above_hull_meV_per_atom": 0, "magnetic_order": "none"}, "notes_on_the_results": {"notes": ["The free electrons' plasma energy is 4.55 eV (5.2 along a, 4.7 along b and 3.7 along c). The plasmon is given for light polarised along a, where the crystal conducts best. That polarisation's ε₁ first rises through zero at 2.67 eV, but with an ε₂ of 9.5 that is too damped to count as a plasmon. The lowest zero that is sharp, or has little loss, is the plasmon at 14.83 eV.", "For light polarised along a, the ε₂ of the transitions between bands is already over 1 at 0.3 eV, the lowest energy that is looked at, so no onset is given. A clear window, in which it stays under 1 just above the plasmon, is looked for only where the plasmon lies under 5 eV.", "At 633 nm, by axis, ε is −4.8 + 11i along a, −2.7 + 9.9i along b and 3.1 + 13i along c. Depending on the polarisation, it reflects 55% along a, 49% along b and 43% along c, a contrast of 12 points.", "The absorption of a small sphere of it in water has no strong, clear peak between 0.5 and 5 eV, but rises to 57 μm² per μm³ by 5 eV. The sphere's plasmon needs ε₁ near −3.5 and a small ε₂.", "From 3.00 eV to 5.39 eV, ε₁ is negative for one polarisation and positive for another, and that is the widest of several such stretches. But to count as hyperbolic it has to be larger in size than ε₂ in both, and no such range is 0.05 eV wide. Within that stretch it comes nearest at 3.52 eV, where ε is 2.1 + 11i along a, 4.0 + 11i along b and −2.9 + 11i along c.", "The remaining notes are on the crystal's structure and ground state.", "Learned potentials relaxed some other structures of this formula and put them higher, and DFT didn't calculate them, so one may still be lower."]}, "run_times": {"this_property": ["r²SCAN single point with independent-particle optics (12 atoms, 280 k-points, 140-point k-mesh for the optics, 220 bands, k·p interpolation between the k-points): 3.9 min on 4 vCPUs (AMD EPYC)."]}}